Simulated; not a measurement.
{"series": "Knocking O, kicked with any ligands of its own, off MgO, along the normal", "what_changes": "the face and its ending, and with them the slab", "about": "These values are gathered from the members' own records, and the series may have further members that aren't given here. A pair of members is compared in the methods that have both. The methods disagree on it if two put it in opposite orders, each by more than any stated margin, and it's otherwise too close to tell if one is within that margin. Signs are counted likewise. A percentage is null where the mean size is within the margin. Agreement between methods doesn't show that they're right.", "quantities": [{"quantity": "the least kick that takes it off, in eV", "methods_and_checks": ["Molecular dynamics in r²SCAN in VASP, on few k-points, with each threshold found to within 3%. Where surfaces are compared, each has one site, chosen for its few bonds to the host, and beside a foreign atom if any is. It needn't be the easiest site. A group's atoms all get the same velocity, and the threshold for a recoil of just one of them could be quite different. A sample was searched again in other functionals. Three thresholds in r²SCAN were checked against electron-beam damage. A threshold's largest part is the energy to free an atom, which was checked by 24 elements' cohesive energies, without zero-point or spin–orbit terms. In r²SCAN those are a mean of 0.36 eV (6%) off, and the differences between elements 0.51 eV (25%), of which 94% have the right sign. The three thresholds meet the marks that were set beforehand, and those differences miss theirs, of 20%. Neither check has a surface of this sort, so it's unchecked."], "members": [{"member": "bare MgO(100): O from atom 80, with 5 bonds to Mg", "r²SCAN": 11.1}, {"member": "fluorinated MgO(111), with 13.1 bridging F per nm²: O from atom 48, with 6 bonds to Mg", "note": "It probably has to squeeze past another atom. Its own record lists doubts.", "r²SCAN": 22.3}, {"member": "hydroxylated MgO(111), with 13.1 bridging OH per nm²: OH from atom 84, with 3 bonds to Mg", "note": "Its own record lists doubts.", "r²SCAN": 6.82}]}, {"quantity": "the frozen removal energy, in eV", "methods_and_checks": ["In VASP, on few k-points. The energy to take the kicked atoms far away with every atom frozen, theirs and the slab's, as single points on the r²SCAN structure. The slab and the free atoms are each neutral, and each the lowest that a few starting spins led to. The other methods start from r²SCAN's electronic states, and only rVV10 has long-range dispersion. Nothing relaxes, so it's more than a desorption energy. It can't be measured."], "members": [{"member": "bare MgO(100): O from atom 80, with 5 bonds to Mg", "r²SCAN": 9.51, "r²SCAN+rVV10": 9.58, "PBEsol": 9.54, "RPBE": 8.68, "HSE06": 9.02}, {"member": "fluorinated MgO(111), with 13.1 bridging F per nm²: O from atom 48, with 6 bonds to Mg", "note": "Its own record lists doubts.", "r²SCAN": 10.26, "r²SCAN+rVV10": 10.36, "PBEsol": 10.17, "RPBE": 9.21, "HSE06": 9.69}, {"member": "hydroxylated MgO(111), with 13.1 bridging OH per nm²: OH from atom 84, with 3 bonds to Mg", "note": "Its own record lists doubts.", "r²SCAN": 6.0, "r²SCAN+rVV10": 6.08, "PBEsol": 5.99, "RPBE": 5.23, "HSE06": 5.77}], "agreement": {"margin": 0.1, "all methods": {"on_each_member's_sign": {"agree": 3, "disagree": 0}, "on_each_pair's_order": {"agree": 3, "disagree": 0}}, "r²SCAN+rVV10 against r²SCAN": {"on_each_member's_sign": {"agree": 3, "disagree": 0}, "on_each_pair's_order": {"agree": 3, "disagree": 0}, "mean_difference": 0.0833, "mean_absolute_difference_as_percent_of_the_mean_size": 1.0, "mean_absolute_difference_in_changes_between_members_as_percent_of_their_mean_size": 0.7}, "PBEsol against r²SCAN": {"on_each_member's_sign": {"agree": 3, "disagree": 0}, "on_each_pair's_order": {"agree": 3, "disagree": 0}, "mean_difference": -0.0233, "mean_absolute_difference_as_percent_of_the_mean_size": 0.5, "mean_absolute_difference_in_changes_between_members_as_percent_of_their_mean_size": 2.8}, "RPBE against r²SCAN": {"on_each_member's_sign": {"agree": 3, "disagree": 0}, "on_each_pair's_order": {"agree": 3, "disagree": 0}, "mean_difference": -0.883, "mean_absolute_difference_as_percent_of_the_mean_size": 10.3, "mean_absolute_difference_in_changes_between_members_as_percent_of_their_mean_size": 6.6}, "HSE06 against r²SCAN": {"on_each_member's_sign": {"agree": 3, "disagree": 0}, "on_each_pair's_order": {"agree": 3, "disagree": 0}, "mean_difference": -0.43, "mean_absolute_difference_as_percent_of_the_mean_size": 5.0, "mean_absolute_difference_in_changes_between_members_as_percent_of_their_mean_size": 8.0}}}]}